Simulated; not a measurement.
{"formula": "Sr4SnBi", "space_group": "P4/mmm", "property": "Mössbauer parameters", "of": {"nucleus": "119Sn"}, "method": {"name": "r²SCAN", "program": "dft", "known_error": "In our tests its isomer shifts missed 27 measured ones by 0.12 mm/s on average, and its splittings were typically a quarter off, and too large for tin(II)."}, "notes": ["The parameters are for atoms at rest. Velocities are for the γ ray of 23.87 keV. The splitting has the sign of eQVzz, for the excited level's tabulated quadrupole moment Q of −132 mb (Stone, IAEA, INDC(NDS)-0833, 2021).", "The hyperfine field rests on the calculated magnetic order, leaves out its orbital and dipolar parts, and isn't given as a value. At Sb in Pd₂MnSb it was 15% too large (Phys. Rev. C 13, OSTI 7362589).", "The isomer shift is against CaSnO₃ or SnO₂, from the density at the nucleus by a straight line that is fitted to the measured shifts of 27 sites. How well it ranks similar crystals hasn't been tested.", "Spin–orbit coupling is left out, which can move the gradients at and beside Sn and Bi. In our tests it moved some heavy elements' by next to nothing, and Bi's in Bi₂Se₃ by over half.", "The gradients are those of the magnetic state, whose order, uneven filling of the orbitals or slight distortion can give a site a gradient or an asymmetry that the structure's symmetry forbids."], "caution": "The crystal's structure or ground state is in some doubt; see the notes after the results.", "values": {"sites": {"Sn": {"isomer_shift_mm_per_s": 1.8, "quadrupole_splitting_mm_per_s": -0.08, "Vzz_1e21_V_per_m2": 0.98, "asymmetry": 0, "Vzz_axis": "along c", "contact_hyperfine_field_T": null}}}, "structure": {"cell": {"a": 5.642, "c": 7.978}, "sites": [["Sr", "4i", 0, 0.5, 0.2431], ["Sn", "1a", 0, 0, 0], ["Bi", "1d", 0.5, 0.5, 0.5]], "relaxed_in": "r²SCAN", "starting_structure": "a calculated one from the Alexandria database"}, "ground_state": {"method": "r²SCAN", "program": "dft", "energy_above_hull_meV_per_atom": 43, "magnetic_order": "ferromagnetic", "kind_of_order_is_decided_in_this_method": false}, "notes_on_the_results": {"notes": ["At Sn the calculation gives a contact hyperfine field of +4.1 T, counted as positive along the crystal's net spin moment.", "By Löwdin's projections, Sn's valence shell holds 1.33 s and 3.49 p electrons, of which the p orbital along the axis of Vzz holds 1.17 electrons, and the two across it 1.16 each on average. These counts move charge from anions to cations, so they compare only between sites with like neighbours, and to about 0.03 electron. In our tests an imbalance of under 0.2 electron followed the gradient poorly. In a few test crystals an s electron was worth about +3.6 mm/s of shift, and a p electron −0.4.", "The remaining notes are on the crystal's structure and ground state.", "The magnetic order is undecided, since a rougher run with opposed spins, which are slight within the atomic spheres, ended near or below parallel spins and wasn't followed up. DFT often gives a metal weak moments that the real one lacks, so this one's may not be real."]}, "run_times": {"this_property": ["r²SCAN single point with electric field gradients, 2 runs (6 atoms, spin-polarised): 26 s (720 k-points) and 55 s (1,694 k-points) on 16 vCPUs (AMD EPYC).", "r²SCAN single point (6 atoms, 392 k-points, spin-polarised): 74 s on 4 vCPUs (AMD EPYC).", "Together these used 27 vCPU-minutes."]}}